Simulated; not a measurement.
{"formula": "Sc6C2PS3", "space_group": "C2/m", "property": "electric field gradients and quadrupole couplings", "method": {"name": "r²SCAN", "program": "dft", "known_error": "In our tests on 74 crystals, 83 quadrupole couplings of various elements lay typically 10% from the measured ones, and within 25% four times in five, though small ones can be far off."}, "notes": ["The gradients are for atoms at rest. Vzz is the tensor's principal value of largest size. A coupling is the size of eQVzz/h, for the isotope's tabulated quadrupole moment Q (Stone, IAEA, INDC(NDS)-0833, 2021). A site's number counts its element's sites in the structure's order."], "caution": "Some of these results are doubtful; see the notes after them.", "values": {"sites": {"Sc1": {"Vzz_1e21_V_per_m2": -0.58, "asymmetry": 0.59, "Vzz_axis": "along b", "isotope": "45Sc", "quadrupole_coupling_size_MHz": 3.08, "highest_NQR_line_MHz": 0.636}, "Sc2": {"Vzz_1e21_V_per_m2": -0.65, "asymmetry": 0.71, "Vzz_axis": "at 38° to its shortest bond (to C)", "isotope": "45Sc", "quadrupole_coupling_size_MHz": 3.44, "highest_NQR_line_MHz": 0.698}, "C": {"Vzz_1e21_V_per_m2": 0.07, "asymmetry": 0.31}, "P": {"Vzz_1e21_V_per_m2": 0.53, "asymmetry": 0.16}, "S1": {"Vzz_1e21_V_per_m2": -1.82, "asymmetry": 0.19, "isotope": "33S", "quadrupole_coupling_size_MHz": 3.06, "highest_NQR_line_MHz": 1.54}, "S2": {"Vzz_1e21_V_per_m2": 1.11, "asymmetry": 0.96, "isotope": "33S", "quadrupole_coupling_size_MHz": 1.87, "highest_NQR_line_MHz": 1.07}}}, "structure": {"cell": {"a": 6.156, "b": 10.652, "c": 6.308, "beta": 109.08}, "sites": [["Sc", "4i", 0.2865, 0, 0.785], ["Sc", "8j", 0.2482, 0.3205, 0.7833], ["C", "4g", 0, 0.333, 0], ["P", "2a", 0, 0, 0], ["S", "2d", 0, 0.5, 0.5], ["S", "4h", 0, 0.1616, 0.5]], "relaxed_in": "r²SCAN", "starting_structure": "a calculated one from the Alexandria database"}, "ground_state": {"method": "r²SCAN", "program": "dft", "energy_above_hull_meV_per_atom": 16, "magnetic_order": "none"}, "notes_on_the_results": {"notes": ["At C, P, S1 and S2, a coarser mesh of k-points may change the gradient by up to a quarter, or by 0.04 × 10²¹ V/m² where it is small.", "Where the asymmetry is near 1, Vzz's sign and axis say little."]}, "run_times": {"this_property": ["r²SCAN single point with electric field gradients, 2 runs (12 atoms): 9 s (8×8×8 k-mesh) and 15 s (972 k-points) on 16 vCPUs (AMD EPYC)."]}}